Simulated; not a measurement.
{"formula": "Ni5GeSe2", "space_group": "I4/mmm", "property": "magnetocrystalline anisotropy and orbital moments", "method": {"name": "r²SCAN with spin–orbit coupling, in the projected form, by second variation, summed by tetrahedra, without the spins' canting", "program": "dft", "known_error": "On 20 ferromagnetic metals in our tests, given their measured structures and orders, it had the measured easy direction for 16 and the anisotropy constant within a factor of two for 10, but another order can reverse its sign. r²SCAN has no unique form for spins that can tilt. On 60 random magnets with small cells, in the DFT code but with smearing, older PAW data and coarser k-meshes, the spin–orbit part in its multicollinear form, which we trust less, differed from the projected form's by a median of 21%, and had the other sign for 6."}, "notes": ["The anisotropy is for 0 K, and includes the dipolar energy. We haven't tested the orbital moments against measurements."], "caution": "The crystal's structure or ground state is in some doubt; see the notes after the results.", "values": {"anisotropy_constant_MJ_per_m3": -0.15, "anisotropy_energy_meV_per_magnetic_atom": -0.026, "easy_plane_at_right_angles_to": "c", "direction_is_clear_of_the_k_point_error": true, "orbital_moments_μB": {"spins along c": {"Ni2": 0.021, "Se": 0.003}, "spins along a": {"Ni2": 0.015, "Se": 0.002}}}, "structure": {"cell": {"a": 3.576, "c": 17.91}, "sites": [["Ni", "2a", 0, 0, 0], ["Ni", "8g", 0, 0.5, 0.0963], ["Ge", "2b", 0, 0, 0.5], ["Se", "4e", 0, 0, 0.1785]], "relaxed_in": "r²SCAN+rVV10", "starting_structure": "a calculated one from the Open Quantum Materials Database"}, "ground_state": {"method": "r²SCAN+rVV10", "program": "dft", "energy_above_hull_meV_per_atom": 0, "magnetic_order": "antiferromagnetic"}, "notes_on_the_results": {"notes": ["In the calculated order, spins are parallel out to 2.53 Å, and opposed in all of the Ni2–Ni2 pairs at 3.45 Å and in none at 3.58 Å. An element's sites are numbered as they come in the structure. The real crystal's pattern can be another.", "Spin–orbit coupling is added to the collinear state by second variation. In r²SCAN the spin moments within atomic spheres are Ni2 ±0.31, Se ±0.04 μB.", "The spins lie in the plane at right angles to c. Along c they cost 0.0261 meV per magnetic atom more, so K = −0.146 MJ/m³, to within about 0.011 from the k-points and how they are summed.", "In meV per magnetic atom, the energy along a less that along c is made of −0.0203 from spin–orbit coupling in second variation with smearing, −0.0039 from removing the smearing and −0.0019 from the dipolar fields between the atoms (without a sample's shape). Half the change in each element's spin–orbit energy is Ni −0.0210, Ge −0.0022, Se +0.0032. That splits what two elements cause together equally between them, and would add up to the first part if second order were exact.", "Orbital moments are means over a site's atoms, projected on orthogonalised (Löwdin) atomic orbitals, in second variation, and positive where parallel to the atom's spin.", "The dipolar part is summed over the spin density of the run without spin–orbit coupling. It leaves out each atom's field on itself, taking an atom to be all the points that lie nearest to it. With touching spheres as the atoms, it would be −0.0018 meV per magnetic atom, in place of −0.0019.", "In its projected form, r²SCAN sees the spin density only along the direction that is being tested, so a tilt of the spins away from that direction has no exchange field. Symmetry lets the spins cant when they lie along some of these directions. The projected form leaves out the energy of that canting, which can exceed the whole anisotropy, and reverse its sign.", "The finest k-mesh has 4,096 points. The directions' energies are summed on it by tetrahedra, which have no smearing but converge more slowly with the k-mesh. The density, the spin and orbital moments and the elements' shares have a Gaussian smearing of 0.1 eV. The PAW data and the cutoff, of 528 eV, are the defaults of the DFT code.", "The remaining notes are on the crystal's structure and ground state.", "DFT often gives a metal weak moments that the real one lacks, so this one's may not be real."]}, "run_times": {"this_property": ["r²SCAN single point (8 atoms, 512 k-points, spin-polarised): 28 s on 4 vCPUs (Intel Xeon).", "NumPy and SciPy, dipolar sum over the spin density: 2 s on 4 vCPUs (Intel Xeon).", "r²SCAN single point with force-theorem magnetic anisotropy, continued from the converged state, 2 runs (8 atoms, 512 k-points, spin-polarised): 81 s and 4.0 min (4,096-point k-mesh for the non-self-consistent bands) on 4 vCPUs (Intel Xeon).", "Together these used 24 vCPU-minutes."]}}